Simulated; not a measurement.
{"formula": "BaAg2TiF8", "space_group": "P2/m", "property": "large polarons", "method": {"name": "r²SCAN, by Fröhlich's model and Feynman's solution of it, from the band masses, the Born charges and the vibrations at Γ", "program": "dft", "known_error": "In our tests on six simple semiconductors and halides, the electrons' coupling lay within 20% of the value that follows from measurements in five (listed by Devreese, arXiv:cond-mat/0004497) and was half of it in CuCl (whose measured phonon we took from memory), and holes, edges of d or f bands and compounds of Pb, Bi or Po weren't tested."}, "notes": ["Masses are in electron masses, at the polar phonons' energy from each band edge, and α is the Fröhlich coupling. The model leaves out short-range forces, which can trap a carrier whatever its α.", "Here k is in the reciprocal vectors of the cell that is given.", "The remaining notes are on the crystal's structure and ground state.", "r²SCAN puts Cu's and Ag's filled d levels too high, so such a compound's gap is typically 1 to 2 eV too narrow, and can close."], "values": {"electron_frohlich_coupling": 12.6, "electron_polaron_binding_meV": null, "electron_polaron_mass_m_e": null, "hole_frohlich_coupling": 16.3, "hole_polaron_binding_meV": null, "hole_polaron_mass_m_e": null, "mean_longitudinal_polar_phonon_meV": 36}, "structure": {"cell": {"a": 4.525, "b": 7.607, "c": 5.509, "beta": 96.06}, "sites": [["Ag", "2i", 0, 0.2541, 0], ["Ba", "1g", 0.5, 0, 0.5], ["Ti", "1h", 0.5, 0.5, 0.5], ["F", "2m", 0.0209, 0, 0.7538], ["F", "2n", 0.1547, 0.5, 0.2824], ["F", "4o", 0.3648, 0.3182, 0.6931]], "relaxed_in": "r²SCAN", "starting_structure": "a calculated one from the Alexandria database"}, "ground_state": {"method": "r²SCAN", "program": "dft", "energy_above_hull_meV_per_atom": 79, "magnetic_order": "none"}, "notes_on_the_results": {"notes": ["ε∞ is 2.75 and ε₀ is 10.2, and 1/ε∞ − 1/ε₀, as a mean over directions, is 0.261. The longitudinal polar modes that screen most lie between 9 and 79 meV. One mean stands for them only roughly.", "Electrons, at the zone-boundary point k = (0.5, 0, −0.5): the conductivity mass is 5.2, and α uses ⟨√m⟩² = 5.3. Summed over the polar modes, α is 12.58, and with a mean phonon of 36 meV the length √(ħ/2mω) is 4.5 Å. The polaron is bound by 705 meV, and its mass is 2000. The polaron's binding and mass count as no value, since so strongly coupled a carrier may well trap itself and hop, which a large polaron's model doesn't describe. Another valley at Γ, 0.08 eV further from the gap, is left out.", "Holes, at a point near k = (0.22, 0, 0.11): the conductivity mass is 6.5, and α uses ⟨√m⟩² = 8.4. Summed over the polar modes, α is 16.33, and with a mean phonon of 35 meV the length √(ħ/2mω) is 3.6 Å. The polaron is bound by 1090 meV, and its mass is 23000. With the band's anisotropy, the coupling is taken to add to the polaron's mass as α = 21.10 would in a round band. By direction and band, the masses run from about 2.9 to 34 or more, so one mass stands for them only roughly. The polaron's binding and mass count as no value, since so strongly coupled a carrier may well trap itself and hop, which a large polaron's model doesn't describe. Another valley at the zone-boundary point k = (0.5, 0.5, −0.5), 0.11 eV further from the gap, is left out."]}, "run_times": {"this_property": ["r²SCAN DFPT Γ-point phonons, permittivity and Born charges with their ground state (12 atoms, 84 k-points, further k-points of its own for the field's response): 46 s on 16 vCPUs (Intel Xeon).", "r²SCAN single point with band energies, 2 runs (12 atoms, 48 k-points): 10 s (bands at 105 k-points) and 14 s (bands at 196 k-points) on 16 vCPUs (Intel Xeon).", "r²SCAN single point with band energies, 4 runs (12 atoms, 48 k-points, bands at 5 k-points): 10 to 11 s each on 4 vCPUs (Intel Xeon), summing to 41 s.", "Together these used 21 vCPU-minutes."]}}